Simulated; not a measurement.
{"formula": "Bi3TaO7", "space_group": "C222_1", "property": "Seebeck coefficient against doping and temperature", "of": {"carriers": "holes"}, "method": {"name": "Boltzmann equation at a constant relaxation time, on r²SCAN's bands with spin–orbit coupling", "program": "The DFT code and BoltzTraP2 26.3.1", "known_error": "In our only tests with gaps over 1 eV in r²SCAN, on three oxides and TiCoSb, whose gaps reach 2.2 eV, it fell short of all 14 measured coefficients, typically by a third."}, "notes": ["BoltzTraP2 interpolated the bands from 188 k-points that symmetry leaves distinct, and misses further points near the edges by about 1 meV.", "Each mass is that of one parabolic band with as many holes and the same conductivity or Seebeck coefficient.", "The values without an axis are for grains of all orientations side by side.", "While one sign of carrier conducts, the coefficient depends on how the relaxation time changes with energy, and not on its length. The second set of values has scattering in proportion to the density of states, which in doped crystals missed measurements by more, nearly always falling short, and sometimes had the wrong sign.", "Doping only moves the Fermi level in the static crystal's bands, which is crude at 10²¹ per cm³. Phonon drag and polarons are left out, and whether the crystal can be so doped or so heated isn't calculated.", "The remaining notes are on the crystal's structure and ground state.", "With spin–orbit coupling a gap in r²SCAN is usually too narrow, so it needn't be nearer the real one than the gap without."], "caution": "Some of these results are doubtful; see the notes after them.", "structure": {"cell": {"a": 7.876, "b": 10.931, "c": 7.608}, "sites": [["Bi", "4a", 0.0475, 0, 0], ["Bi", "8c", 0.2388, 0.2553, 0.7573], ["Ta", "4a", 0.5052, 0, 0], ["O", "4b", 0, 0.1354, 0.25], ["O", "4b", 0, 0.5527, 0.25], ["O", "4b", 0, 0.863, 0.25], ["O", "8c", 0.161, 0.3701, 0.0518], ["O", "8c", 0.2027, 0.3855, 0.4612]], "relaxed_in": "r²SCAN", "starting_structure": "a calculated one from the Alexandria database"}, "values": {"net_doping_per_cm3": [1e+18, 1e+19, 1e+20, 1e+21], "seebeck_coefficient_microvolt_per_K": {"300 K": [699, 501, 306, 125], "600 K": [767, 569, 370, 174], "900 K": [798, 599, 401, 202]}, "seebeck_coefficient_with_scattering_by_density_of_states_microvolt_per_K": {"300 K": [615, 418, 227, 77], "600 K": [724, 526, 329, 145], "900 K": [774, 576, 378, 186]}, "seebeck_coefficient_by_axis_microvolt_per_K": {"a": {"300 K": [694, 496, 300, 114], "600 K": [759, 560, 362, 166], "900 K": [792, 594, 395, 197]}, "b": {"300 K": [705, 507, 313, 134], "600 K": [772, 574, 376, 178], "900 K": [799, 600, 402, 202]}, "c": {"300 K": [701, 503, 309, 137], "600 K": [777, 579, 381, 185], "900 K": [808, 609, 411, 212]}}, "conductivity_over_relaxation_time_1e18_per_ohm_m_s": {"300 K": [0.011, 0.11, 1.1, 8.7], "600 K": [0.0071, 0.071, 0.7, 6.1], "900 K": [0.0052, 0.052, 0.52, 4.7]}, "conductivity_over_relaxation_time_by_axis_1e18_per_ohm_m_s": {"a": {"300 K": [0.016, 0.16, 1.6, 12], "600 K": [0.0097, 0.096, 0.95, 8.1], "900 K": [0.0069, 0.069, 0.68, 6.1]}, "b": {"300 K": [0.011, 0.11, 1.1, 9.2], "600 K": [0.0076, 0.076, 0.75, 6.7], "900 K": [0.0057, 0.057, 0.56, 5.1]}, "c": {"300 K": [0.0059, 0.059, 0.57, 4.7], "600 K": [0.004, 0.04, 0.4, 3.6], "900 K": [0.0031, 0.031, 0.31, 2.8]}}, "fermi_level_below_the_valence_band_top_eV": {"300 K": [-0.15, -0.09, -0.02, 0.05], "600 K": [-0.36, -0.24, -0.12, 0.01], "900 K": [-0.59, -0.41, -0.23, -0.04]}, "conductivity_mass_in_electron_masses": {"300 K": [2.5, 2.5, 2.6, 3.2], "600 K": [4.0, 4.0, 4.0, 4.6], "900 K": [5.4, 5.4, 5.5, 6.0]}, "seebeck_mass_in_electron_masses": {"300 K": [4.9, 4.9, 5.0, 4.8], "600 K": [4.2, 4.2, 4.1, 3.8], "900 K": [3.5, 3.5, 3.5, 3.3]}, "highest_power_factor_over_relaxation_time_1e10_W_per_m_K2_s": {"300 K": 15, "600 K": 19, "900 K": 19}, "doping_at_that_power_factor_per_cm3": {"300 K": 5e+20, "600 K": 8e+20, "900 K": 1e+21}, "seebeck_coefficient_at_that_power_factor_microvolt_per_K": {"300 K": 174, "600 K": 190, "900 K": 202}, "gap_of_these_bands_eV": 2.35}, "ground_state": {"method": "r²SCAN", "program": "dft", "energy_above_hull_meV_per_atom": 20, "magnetic_order": "none"}, "notes_on_the_results": {"notes": ["The bands have a gap of 2.35 eV, against a gap of 2.76 eV without spin–orbit coupling.", "Within 0.3 eV of their top, the valence bands have maxima at the zone-boundary point k = (0.5, 0.5, 0) (2 valleys), at a point near k = (0, 0.3, 0) (2 valleys, 0.01 eV lower) and at the zone-boundary point k = (0, 0, 0.5) (one valley, 0.06 eV lower). Here k is in the reciprocal axes of the conventional cell. Valleys with a barrier of under 15 meV between them count as one.", "The highest power factor is sought among the dopings of 10¹⁷ to 10²¹ per cm³ that give the coefficient the carriers' own sign, and leave the Fermi level within 0.5 eV of the gap. At 900 K it is still rising at one of those limits.", "The remaining notes are on the crystal's structure and ground state.", "The crystal lies 20 meV per atom above another structure of this formula, one built by analogy with a form of Gd₃TaO₇, in space group P-1.", "Without spin–orbit coupling, a wide gap in r²SCAN of an oxide of Bi is typically within about 10% of the measured edge of absorption."]}, "run_times": {"this_property": ["r²SCAN+SOC single point with band energies, 3 runs (22 atoms, 36 k-points): from 48 s (bands at 42 k-points) to 3.2 min (bands at 154 k-points) on 16 vCPUs (Intel Xeon), summing to 5.8 min.", "BoltzTraP2, band interpolation and Boltzmann transport (22 atoms, 24 bands, 188 irreducible k-points): 6 s on 4 vCPUs (AMD EPYC).", "BoltzTraP2, band interpolation and search for valleys (22 atoms, 24 bands, 188 irreducible k-points): 3 s on 4 vCPUs (AMD EPYC).", "Together these used 94 vCPU-minutes."]}}